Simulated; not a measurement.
{"formula": "TiNb3Al2C2", "space_group": "P3m1", "property": "relaxed structure and formation energy", "method": {"name": "r²SCAN", "program": "dft", "known_error": "On alloys and other crystals with few anions or none in our tests, it missed measured formation enthalpies by 0.05 eV per atom and volumes by 1.5% on average. Its competing phases and elements may have used any of our builds. Put on one zero, their energies agreed within 0.13 meV per atom in nine of ten, but about one magnetic run in fifty ended in another state."}, "notes": ["A learned potential took the relaxation's first steps, and DFT finished it. No distortion of lower symmetry was looked for, except any that an order of spins or orbitals brings, so the crystal may be unstable against one.", "The hull is built from a list of measured and predicted phases of these elements, in the same method. Most of those were relaxed by a learned potential and then loosely by DFT, which in a few left the potential's cell as it was.", "In our tests the cohesive energies of 22 transition metals missed by 0.4 eV per atom on average, and a compound carries its elements' errors in proportion.", "The states at the Fermi level are averaged over about 0.1 eV.", "A label such as Nb1 counts that element's sites, in the structure's order.", "The formation energy is relative to ω-Ti (lower in r²SCAN than its usual form), bcc Nb, fcc Al and graphite.", "Our list of phases has no other structure of this formula, so none was compared.", "The relaxed crystal is itself among the listed phases, one from the Materials Project."], "structure": {"cell": {"a": 3.084, "c": 13.939}, "sites": [["Ti", "1a", 0, 0, 0], ["Nb", "1a", 0, 0, 0.3233], ["Nb", "1b", "1/3", "2/3", 0.5035], ["Nb", "1b", "1/3", "2/3", 0.8266], ["Al", "1a", 0, 0, 0.6648], ["Al", "1b", "1/3", "2/3", 0.1615], ["C", "1c", "2/3", "1/3", 0.4132], ["C", "1c", "2/3", "1/3", 0.9188]], "relaxed_in": "r²SCAN", "before_relaxation": {"source": "a calculated one from the Materials Project", "space_group": "P3m1", "cell": {"a": 3.118, "c": 13.861}, "sites": [["Ti", "1a", 0, 0, 0], ["Nb", "1a", 0, 0, 0.3252], ["Nb", "1b", "1/3", "2/3", 0.5043], ["Nb", "1b", "1/3", "2/3", 0.8269], ["Al", "1a", 0, 0, 0.6651], ["Al", "1b", "1/3", "2/3", 0.1632], ["C", "1c", "2/3", "1/3", 0.4147], ["C", "1c", "2/3", "1/3", 0.9191]]}}, "values": {"formation_energy_eV_per_atom": -0.658, "energy_above_hull_meV_per_atom": 9, "cohesive_energy_eV_per_atom": 6.46, "band_gap_eV": 0.0, "states_at_fermi_level_per_eV_per_atom": 0.38, "unenhanced_sommerfeld_coefficient_mJ_per_K2_per_mol_of_atoms": 0.9, "density_g_per_cm3": 5.85, "volume_Å3_per_atom": 14.35, "magnetic_order": "none", "dimensions_of_bonding": 3, "is_polar": true, "nearest_neighbours_Å": {"Ti–C": 2.11, "Nb–C": 2.18, "Nb–Al": 2.87, "Ti–Al": 2.87}, "neighbours": {"Ti": "3 C at 2.11 Å, 3 Al at 2.87 Å, 3 Nb at 3.00 Å and 6 Ti at 3.08 Å", "Nb1 and Nb2": "3 C at 2.18 Å, 3 Al at 2.87 Å and 9 Nb at 3.08 Å", "Nb3": "3 C at 2.20 Å, 3 Al at 2.87 Å, 3 Ti at 3.00 Å and 6 Nb at 3.08 Å", "Al1": "6 Nb at 2.87 Å and 6 Al at 3.08 Å [anticuboctahedron]", "Al2": "3 Ti at 2.87 Å, 3 Nb at 2.87 Å and 6 Al at 3.08 Å [anticuboctahedron]", "C1": "6 Nb at 2.18 Å [CNb₆ octahedron]", "C2": "3 Ti at 2.11 Å and 3 Nb at 2.20 Å [CTi₃Nb₃ octahedron]"}, "lowest_mixture_of_other_formulas": [{"formula": "Nb3Al2C", "space_group": "P4_132", "share_of_atoms": 0.611, "formation_energy_eV_per_atom": -0.555, "structure_is_from": "the Materials Project"}, {"formula": "Ti6C5", "space_group": "C2/m", "share_of_atoms": 0.192, "formation_energy_eV_per_atom": -0.984, "structure_is_from": "Alexandria"}, {"formula": "TiNb3AlC3", "space_group": "P6_3mc", "share_of_atoms": 0.163, "formation_energy_eV_per_atom": -0.753, "structure_is_from": "our own calculations"}, {"formula": "NbAl3", "space_group": "I4/mmm", "share_of_atoms": 0.035, "formation_energy_eV_per_atom": -0.481, "structure_is_from": "the Materials Project"}], "energy_above_that_mixture_meV_per_atom": 9}, "notes_on_the_results": {"notes": ["Through its 3 C, Ti shares edges with 3 Nb, and corners with 6 Ti (Ti–C–Ti 94°) and 3 Nb. Through their 3 C, Nb1 and Nb2 each share edges with 3 Nb, and corners with 9 Nb (Nb–C–Nb 90 to 180°). Through its 3 C, Nb3 shares edges with 3 Ti, and corners with 3 Ti and 6 Nb (Nb–C–Nb 89°). That count leaves out Al.", "No lower state came from starting with parallel or opposed spins."]}, "run_times": {"relaxation_and_ground_state": ["r²SCAN single point, 9 runs: from 6 s (8 atoms, 288 k-points, spin-polarised, light settings) to 62 s (16 atoms, 144 k-points, spin-polarised, light settings) on 4 vCPUs, summing to 3.9 min.", "r²SCAN relaxation (8 atoms, 432 k-points, 5 steps): 20 s on 4 vCPUs (AMD EPYC 9R45).", "r²SCAN single point with band energies (8 atoms, 441 k-points, bands at 192 k-points): 19 s on 4 vCPUs (Intel Xeon 6975P-C).", "Together these used 18 vCPU-minutes."]}}